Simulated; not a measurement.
{"series": "the passivants of one O vacancy (at O73, a vacancy of O) in a stack of amorphous Al₂O₃ on amorphous InGaZnO₄, by the passivant", "what_changes": "the passivant", "about": "These values are gathered from the members' own records, and the series may have further members that aren't given here. A pair of members is compared in the methods that have both. The methods disagree on it if two put it in opposite orders, each by more than any stated margin, and it's otherwise too close to tell if one is within that margin. Signs are counted likewise. A percentage is null where the mean size is within the margin. Agreement between methods doesn't show that they're right.", "quantities": [{"quantity": "the binding energy against the free atoms or radicals, in eV, with the Fermi level at mid-gap in amorphous InGaZnO₄"}, {"quantity": "the energy that passivation takes up, in eV, with atoms exchanged with their elements and the Fermi level at mid-gap in amorphous InGaZnO₄", "methods_and_checks": ["Plane-wave PAW DFT, with waves that fade out about a cutoff of 510 eV and end at 561, the one k-point (¼, ¼, ¼) and 0.01 eV of Gaussian smearing. The meta-GGA r²SCAN and the screened hybrid HSE06 each relaxed all the atoms, at a fixed lattice. The learned potential PET-MAD proposed the forms. Each defect is in its lowest held charge, and a group such as OH is whole unless a note says otherwise. A layer's band edges are calculated apart, in the same functional on a k-mesh, and lined up by the potential at its inner atoms. They are the bulk material's, and lack a thin layer's confinement, though a monolayer's are those of the lone sheet. A crystal's have r²SCAN's shift from spin–orbit coupling, which nothing else has, and a glass's lie in the tails of its bands. Against 10 measured activation energies of H₂'s reaction with dangling bonds and of the H's loss, with zero-point terms, HSE06 was 0.35 eV off on average (16% of their size). That missed our marks, but beat predicting no change between like cases. The others' mean misses were: HISS 0.36 eV (17%), r²SCAN 0.39 eV (18%). At the Si and Ge of a channel, its barriers counted from H₂ in the gas were on average 0.33 eV too low (21%), and its energies to free an H atom 0.48 eV too high (18%). Some of the measured barriers count from H₂ dissolved in the oxide, which could move that first error by 0.1 eV (6%) either way. Those are all in Si, SiGe, SiC or SiO₂, and no other material's, passivant's or step's energy was checked. r²SCAN's anharmonic X–H stretches were on average 2.6% from 12 measured ones, some of them on free surfaces. That failed our check, as it did no better between like cases than predicting no change. Against 10 measured levels of dangling bonds at Si and SiC under SiO₂, HSE06 was 0.58 eV off on average (28% of the gap). That failed our check, as it did no better between like cases than predicting no change. On Si its +1/0 levels were on average 0.31 eV too low (28%), and its 0/−1 levels 0.13 eV too high (12%). On SiC those of a C adatom over a second-layer C, which may not be the measured centre, were 2.01 eV too high (62%). Against 46 measured levels of main-group defects in bulk crystals, placed in the middle of such stacks' channels, HSE06 gave a value for 43, and was 0.13 eV off on average (7% of the gap). That missed our marks, but beat predicting no change between like cases. Against 24 measured levels of transition metals placed likewise, HSE06 was 0.18 eV off on average (13% of the gap). That passed our check. Against 9 measured levels in insulators, which are less surely assigned, HSE06 gave a value for 7, and was 0.54 eV off on average (8% of the insulator's calculated gap), mostly too low. That missed our marks, but beat predicting no change between like cases. Against 36 measured valence offsets at insulators, HSE06 was 0.73 eV off on average (36% of their size), mostly too low. That missed our marks, but beat predicting no change between like cases. HSE06's isotropic hyperfine couplings were a median of 22% from 9 measured ones. That missed our marks, but beat predicting no change between like cases. For amorphous Al₂O₃ on amorphous InGaZnO₄, the HSE06 barrier for holes from amorphous InGaZnO₄ into amorphous Al₂O₃, as a mean over its interfaces, is 1.21 eV (127%) under one laboratory's measurement, and has the opposite sign, so which side's band edge is the higher is probably wrong here."], "members": [{"member": "2 F", "note": "At mid-gap HSE06 has the charge +2 when bare, and 0 with the passivant. Bare: In HSE06's charge +2 the atoms that have moved or rebonded reach nearly or right across the cell, so that form may need its own periodic images. ", "HSE06": -4.66, "HISS": -4.93, "r²SCAN": -5.86}, {"member": "2 H", "note": "At mid-gap HSE06 has the charge +2 when bare, and +4 with the passivant. Bare: In HSE06's charge +2 the atoms that have moved or rebonded reach nearly or right across the cell, so that form may need its own periodic images. In HSE06's charge +4 the passivant has left the vacancy's neighbours, and bonds only to O255 and O139. That charge's energies and levels are those of the open vacancy with the passivant beside it. With the passivant: In HSE06 these atoms have left their sites in the clean stack, by up to 1.7 Å: in charge +4, Zn46 and O111. The energies and levels of such a charge include that rearrangement. With the passivant: In HSE06's charge +4 the stack has rebonded well beyond the defect, and an atom over 5 Å away has moved by over 1 Å. Its energy and levels include that rearrangement. With the passivant: In HSE06 the far atoms' potential fits the model of charge +4 poorly, so its correction is less sure.", "HSE06": -2.29, "HISS": -2.65, "r²SCAN": -1.37}, {"member": "F", "note": "At mid-gap HSE06 has the charge +2 when bare, and +1 with the passivant. Bare: In HSE06's charge +2 the atoms that have moved or rebonded reach nearly or right across the cell, so that form may need its own periodic images. "}, {"member": "H", "note": "At mid-gap HSE06 has the charge +2 when bare, and +3 with the passivant. Bare: In HSE06's charge +2 the atoms that have moved or rebonded reach nearly or right across the cell, so that form may need its own periodic images. In HSE06's charge +3 the passivant has left the vacancy's neighbours, and bonds only to O139. That charge's energies and levels are those of the open vacancy with the passivant beside it. In HSE06's charge +2 the passivant has left the vacancy's neighbours, and bonds only to O139. That charge's energies and levels are those of the open vacancy with the passivant beside it. With the passivant: In r²SCAN charge +3 lies 0.59 eV lower, by its relaxation alone, once the defect has moved to a site nearby, which isn't counted here. With the passivant: In HSE06 these atoms have left their sites in the clean stack, by up to 1.5 Å: in charge +3 and +2, O111. The energies and levels of such a charge include that rearrangement."}, {"member": "N", "note": "At mid-gap HSE06 has the charge +2 when bare, and +4 with the passivant. Bare: In HSE06's charge +2 the atoms that have moved or rebonded reach nearly or right across the cell, so that form may need its own periodic images. In HSE06's charge +4 the passivant has left the vacancy's neighbours, and bonds only to O89 and O135. That charge's energies and levels are those of the open vacancy with the passivant beside it. With the passivant: In HSE06 these atoms have left their sites in the clean stack, by up to 1.7 Å: in charge +5, Zn46, O135 and Al160; in charge +4, Zn46 and Al160. The energies and levels of such a charge include that rearrangement. With the passivant: In HSE06's charge +5 and +4 the stack has rebonded well beyond the defect, and an atom over 5 Å away has moved by over 1 Å. Its energy and levels include that rearrangement. With the passivant: In HSE06 the far atoms' potential fits the model of charge +5 and +4 poorly, so its correction is less sure.", "HSE06": 3.04, "HISS": 2.96}]}, {"quantity": "the level +3/+2 with the passivant, in eV over the valence edge of amorphous InGaZnO₄", "methods_and_checks": ["Plane-wave PAW DFT, with waves that fade out about a cutoff of 510 eV and end at 561, the one k-point (¼, ¼, ¼) and 0.01 eV of Gaussian smearing. The meta-GGA r²SCAN and the screened hybrid HSE06 each relaxed all the atoms, at a fixed lattice. The learned potential PET-MAD proposed the forms. Each defect is in its lowest held charge, and a group such as OH is whole unless a note says otherwise. A layer's band edges are calculated apart, in the same functional on a k-mesh, and lined up by the potential at its inner atoms. They are the bulk material's, and lack a thin layer's confinement, though a monolayer's are those of the lone sheet. A crystal's have r²SCAN's shift from spin–orbit coupling, which nothing else has, and a glass's lie in the tails of its bands. Against 10 measured activation energies of H₂'s reaction with dangling bonds and of the H's loss, with zero-point terms, HSE06 was 0.35 eV off on average (16% of their size). That missed our marks, but beat predicting no change between like cases. The others' mean misses were: HISS 0.36 eV (17%), r²SCAN 0.39 eV (18%). At the Si and Ge of a channel, its barriers counted from H₂ in the gas were on average 0.33 eV too low (21%), and its energies to free an H atom 0.48 eV too high (18%). Some of the measured barriers count from H₂ dissolved in the oxide, which could move that first error by 0.1 eV (6%) either way. Those are all in Si, SiGe, SiC or SiO₂, and no other material's, passivant's or step's energy was checked. r²SCAN's anharmonic X–H stretches were on average 2.6% from 12 measured ones, some of them on free surfaces. That failed our check, as it did no better between like cases than predicting no change. Against 10 measured levels of dangling bonds at Si and SiC under SiO₂, HSE06 was 0.58 eV off on average (28% of the gap). That failed our check, as it did no better between like cases than predicting no change. On Si its +1/0 levels were on average 0.31 eV too low (28%), and its 0/−1 levels 0.13 eV too high (12%). On SiC those of a C adatom over a second-layer C, which may not be the measured centre, were 2.01 eV too high (62%). Against 46 measured levels of main-group defects in bulk crystals, placed in the middle of such stacks' channels, HSE06 gave a value for 43, and was 0.13 eV off on average (7% of the gap). That missed our marks, but beat predicting no change between like cases. Against 24 measured levels of transition metals placed likewise, HSE06 was 0.18 eV off on average (13% of the gap). That passed our check. Against 9 measured levels in insulators, which are less surely assigned, HSE06 gave a value for 7, and was 0.54 eV off on average (8% of the insulator's calculated gap), mostly too low. That missed our marks, but beat predicting no change between like cases. Against 36 measured valence offsets at insulators, HSE06 was 0.73 eV off on average (36% of their size), mostly too low. That missed our marks, but beat predicting no change between like cases. HSE06's isotropic hyperfine couplings were a median of 22% from 9 measured ones. That missed our marks, but beat predicting no change between like cases. For amorphous Al₂O₃ on amorphous InGaZnO₄, the HSE06 barrier for holes from amorphous InGaZnO₄ into amorphous Al₂O₃, as a mean over its interfaces, is 1.21 eV (127%) under one laboratory's measurement, and has the opposite sign, so which side's band edge is the higher is probably wrong here."], "members": [{"member": "H", "note": "In HSE06 these two charges are never the lowest together. In HSE06's charge +3 the passivant has left the vacancy's neighbours, and bonds only to O139. That charge's energies and levels are those of the open vacancy with the passivant beside it. In HSE06's charge +2 the passivant has left the vacancy's neighbours, and bonds only to O139. That charge's energies and levels are those of the open vacancy with the passivant beside it. With the passivant: In r²SCAN charge +3 lies 0.59 eV lower, by its relaxation alone, once the defect has moved to a site nearby, which isn't counted here. With the passivant: In HSE06 these atoms have left their sites in the clean stack, by up to 1.5 Å: in charge +3 and +2, O111. The energies and levels of such a charge include that rearrangement.", "HSE06": 4.2, "HISS": 4.8, "TASK": 3.63, "r²SCAN": 3.21}, {"member": "N", "note": "In HSE06 these two charges are never the lowest together. In HSE06's charge +4 the passivant has left the vacancy's neighbours, and bonds only to O89 and O135. That charge's energies and levels are those of the open vacancy with the passivant beside it. With the passivant: In HSE06 these atoms have left their sites in the clean stack, by up to 1.7 Å: in charge +5, Zn46, O135 and Al160; in charge +4, Zn46 and Al160. The energies and levels of such a charge include that rearrangement. With the passivant: In HSE06's charge +5 and +4 the stack has rebonded well beyond the defect, and an atom over 5 Å away has moved by over 1 Å. Its energy and levels include that rearrangement. With the passivant: In HSE06 the far atoms' potential fits the model of charge +5 and +4 poorly, so its correction is less sure.", "HSE06": 0.52, "HISS": 1.02, "TASK": -0.35}], "agreement": {"margin": 0.05, "HISS against HSE06": {"on_each_member's_sign": {"agree": 2, "disagree": 0}, "on_each_pair's_order": {"agree": 1, "disagree": 0}, "mean_difference": 0.55, "mean_absolute_difference_as_percent_of_the_mean_size": 23.3, "mean_absolute_difference_in_changes_between_members_as_percent_of_their_mean_size": 2.7}, "TASK against HSE06": {"on_each_member's_sign": {"agree": 1, "disagree": 1}, "on_each_pair's_order": {"agree": 1, "disagree": 0}, "mean_difference": -0.72, "mean_absolute_difference_as_percent_of_the_mean_size": 30.5, "mean_absolute_difference_in_changes_between_members_as_percent_of_their_mean_size": 8.2}}}, {"quantity": "the level +2/+1 with the passivant, in eV over the valence edge of amorphous InGaZnO₄", "methods_and_checks": ["Plane-wave PAW DFT, with waves that fade out about a cutoff of 510 eV and end at 561, the one k-point (¼, ¼, ¼) and 0.01 eV of Gaussian smearing. The meta-GGA r²SCAN and the screened hybrid HSE06 each relaxed all the atoms, at a fixed lattice. The learned potential PET-MAD proposed the forms. Each defect is in its lowest held charge, and a group such as OH is whole unless a note says otherwise. A layer's band edges are calculated apart, in the same functional on a k-mesh, and lined up by the potential at its inner atoms. They are the bulk material's, and lack a thin layer's confinement, though a monolayer's are those of the lone sheet. A crystal's have r²SCAN's shift from spin–orbit coupling, which nothing else has, and a glass's lie in the tails of its bands. Against 10 measured activation energies of H₂'s reaction with dangling bonds and of the H's loss, with zero-point terms, HSE06 was 0.35 eV off on average (16% of their size). That missed our marks, but beat predicting no change between like cases. The others' mean misses were: HISS 0.36 eV (17%), r²SCAN 0.39 eV (18%). At the Si and Ge of a channel, its barriers counted from H₂ in the gas were on average 0.33 eV too low (21%), and its energies to free an H atom 0.48 eV too high (18%). Some of the measured barriers count from H₂ dissolved in the oxide, which could move that first error by 0.1 eV (6%) either way. Those are all in Si, SiGe, SiC or SiO₂, and no other material's, passivant's or step's energy was checked. r²SCAN's anharmonic X–H stretches were on average 2.6% from 12 measured ones, some of them on free surfaces. That failed our check, as it did no better between like cases than predicting no change. Against 10 measured levels of dangling bonds at Si and SiC under SiO₂, HSE06 was 0.58 eV off on average (28% of the gap). That failed our check, as it did no better between like cases than predicting no change. On Si its +1/0 levels were on average 0.31 eV too low (28%), and its 0/−1 levels 0.13 eV too high (12%). On SiC those of a C adatom over a second-layer C, which may not be the measured centre, were 2.01 eV too high (62%). Against 46 measured levels of main-group defects in bulk crystals, placed in the middle of such stacks' channels, HSE06 gave a value for 43, and was 0.13 eV off on average (7% of the gap). That missed our marks, but beat predicting no change between like cases. Against 24 measured levels of transition metals placed likewise, HSE06 was 0.18 eV off on average (13% of the gap). That passed our check. Against 9 measured levels in insulators, which are less surely assigned, HSE06 gave a value for 7, and was 0.54 eV off on average (8% of the insulator's calculated gap), mostly too low. That missed our marks, but beat predicting no change between like cases. Against 36 measured valence offsets at insulators, HSE06 was 0.73 eV off on average (36% of their size), mostly too low. That missed our marks, but beat predicting no change between like cases. HSE06's isotropic hyperfine couplings were a median of 22% from 9 measured ones. That missed our marks, but beat predicting no change between like cases. For amorphous Al₂O₃ on amorphous InGaZnO₄, the HSE06 barrier for holes from amorphous InGaZnO₄ into amorphous Al₂O₃, as a mean over its interfaces, is 1.21 eV (127%) under one laboratory's measurement, and has the opposite sign, so which side's band edge is the higher is probably wrong here."], "members": [{"member": "H", "note": "In HSE06 these two charges are never the lowest together. In HSE06's charge +3 the passivant has left the vacancy's neighbours, and bonds only to O139. That charge's energies and levels are those of the open vacancy with the passivant beside it. In HSE06's charge +2 the passivant has left the vacancy's neighbours, and bonds only to O139. That charge's energies and levels are those of the open vacancy with the passivant beside it. With the passivant: In r²SCAN charge +3 lies 0.59 eV lower, by its relaxation alone, once the defect has moved to a site nearby, which isn't counted here. With the passivant: In HSE06 these atoms have left their sites in the clean stack, by up to 1.5 Å: in charge +3 and +2, O111. The energies and levels of such a charge include that rearrangement.", "HSE06": 1.84, "HISS": 2.31, "TASK": 0.66, "r²SCAN": 0.91}, {"member": "N", "note": "In HSE06 these two charges are never the lowest together. In HSE06's charge +4 the passivant has left the vacancy's neighbours, and bonds only to O89 and O135. That charge's energies and levels are those of the open vacancy with the passivant beside it. With the passivant: In HSE06 these atoms have left their sites in the clean stack, by up to 1.7 Å: in charge +5, Zn46, O135 and Al160; in charge +4, Zn46 and Al160. The energies and levels of such a charge include that rearrangement. With the passivant: In HSE06's charge +5 and +4 the stack has rebonded well beyond the defect, and an atom over 5 Å away has moved by over 1 Å. Its energy and levels include that rearrangement. With the passivant: In HSE06 the far atoms' potential fits the model of charge +5 and +4 poorly, so its correction is less sure.", "HSE06": 1.32, "HISS": 1.88, "TASK": 0.39, "r²SCAN": 0.44}], "agreement": {"margin": 0.05, "HISS against HSE06": {"on_each_member's_sign": {"agree": 2, "disagree": 0}, "on_each_pair's_order": {"agree": 1, "disagree": 0}, "mean_difference": 0.515, "mean_absolute_difference_as_percent_of_the_mean_size": 32.6, "mean_absolute_difference_in_changes_between_members_as_percent_of_their_mean_size": 17.3}, "TASK against HSE06": {"on_each_member's_sign": {"agree": 2, "disagree": 0}, "on_each_pair's_order": {"agree": 1, "disagree": 0}, "mean_difference": -1.06, "mean_absolute_difference_as_percent_of_the_mean_size": 66.8, "mean_absolute_difference_in_changes_between_members_as_percent_of_their_mean_size": 48.1}, "r²SCAN against HSE06": {"on_each_member's_sign": {"agree": 2, "disagree": 0}, "on_each_pair's_order": {"agree": 1, "disagree": 0}, "mean_difference": -0.905, "mean_absolute_difference_as_percent_of_the_mean_size": 57.3, "mean_absolute_difference_in_changes_between_members_as_percent_of_their_mean_size": 9.6}}}]}